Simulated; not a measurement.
{"formula": "GaHf4S8", "space_group": "F-43m", "property": "Bader charges", "method": {"name": "r²SCAN, with Bader's analysis of the density", "program": "our DFT code", "known_error": "In our tests on over 100 crystals, our DFT code's and VASP's mean charges of an element differed by 0.01 e in the median, and by about 0.3 e at most, in perchlorates, where our DFT code's match a calculation with all the electrons."}, "notes": ["A Bader charge is not an oxidation state: in a salt it's usually smaller, and in an alloy it also counts how the atoms share the space.", "Our own script averages the atoms' charges, and gives any maximum of the density on a bond between two like atoms of a non-metal or metalloid to those atoms.", "Electrons between the atoms, as in an electride, count as an atom's unless the density has a maximum there.", "The values leave out spin–orbit coupling."], "caution": "The crystal's structure or ground state is in some doubt; see the notes after the results.", "values": {"mean_charges_e": {"Ga": 1.14, "Hf": 2.11, "S": -1.19}, "mean_basin_volumes_Å3": {"Ga": 15.1, "Hf": 12.7, "S": 27.0}}, "structure": {"cell": {"a": 10.405}, "sites": [["Ga", "4a", 0, 0, 0], ["Hf", "16e", 0.3803, 0.3803, 0.3803], ["S", "16e", 0.1309, 0.1309, 0.1309], ["S", "16e", 0.6228, 0.6228, 0.6228]], "relaxed_in": "r²SCAN", "starting_structure": "a calculated one from the Alexandria database"}, "ground_state": {"method": "r²SCAN", "program": "our DFT code", "energy_above_hull_meV_per_atom": 85, "magnetic_order": "none"}, "notes_on_the_results": {"notes": ["The remaining notes are on the crystal's structure and ground state.", "Another structure of this formula, one from Alexandria in space group R-3m, lies 28 meV per atom below the crystal."]}, "run_times": {"this_property": ["Our DFT code, r²SCAN single point with Bader charges (13 atoms, 7×7×7 k-mesh): 42 s on 4 vCPUs (Intel Xeon)."]}}